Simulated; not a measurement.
{"formula": "Hf6RhTe2", "space_group": "P-62m", "property": "orbital make-up of the electronic states", "method": {"name": "r²SCAN, with Löwdin's projections of the states", "program": "our DFT code", "known_error": "In our tests on 61 crystals, our DFT code and VASP agreed within 0.05 eV on a centre and 1 point on a share nine times in ten, but another choice of orbitals often changes a share by 10 to 60% of itself, and typically moves a centre by 0.1 eV, or by 0.3 for an early metal's d and 0.7 for a metal's p."}, "notes": ["Our DFT code projects the states on free atoms' orbitals, made orthogonal by Löwdin's method, and our own script averages over energy, so counts and shares are approximate.", "A shell's centre is the mean energy of the middle 80% of its filled states, over all its element's atoms, and its marks are the means around their 10% and 90% points. Its count includes its share of the bonds, so a formally empty shell has one too.", "Energies are from the Fermi level, and states are counted down to −12 eV, or −17 for Hf 5d, Te 5s and Te 5p. A shell may have gaps between its marks, so its centre is a mean and needn't be a level. Weight in a distant band can pull a mark far out, and the centre too.", "Densities of states are of both spins, and are converged to about 5%, except beside narrow peaks and in dips. Those at the Fermi level are averaged over about 0.1 eV, so beside a steep edge they take in its tail.", "The rest of the states lies in shells that aren't named, such as most elements' outer s, or in no orbital, as between the atoms. Most metals' empty p shells aren't projected on, so their neighbours' counts and shares take in part of that weight.", "These states are calculated without spin–orbit coupling, which would split Hf 5d and Te 5p."], "structure": {"cell": {"a": 7.757, "c": 3.609}, "sites": [["Hf", "3f", 0.4041, 0, 0], ["Hf", "3g", 0.7528, 0, 0.5], ["Rh", "1a", 0, 0, 0], ["Te", "2d", "1/3", "2/3", 0.5]], "relaxed_in": "r²SCAN", "starting_structure": "a calculated one from the Alexandria database"}, "values": {"filled_shells": {"Hf 5d": {"electrons_per_atom": 3.2, "centre_eV": -2.33, "lower_mark_eV": -6.1, "upper_mark_eV": -0.5}, "Rh 4d": {"electrons_per_atom": 8.2, "centre_eV": -3.63, "lower_mark_eV": -4.2, "upper_mark_eV": -1.8}, "Te 5s": {"electrons_per_atom": 1.5, "centre_eV": -13.62, "lower_mark_eV": -14.2, "upper_mark_eV": -10.7}, "Te 5p": {"electrons_per_atom": 4.1, "centre_eV": -5.55, "lower_mark_eV": -7.1, "upper_mark_eV": -3.0}}, "states_at_the_fermi_level_per_eV_per_atom": 0.5, "mean_states_per_eV_per_atom_in_ranges_from_the_fermi_level": {"−1.5 to 0 eV": 0.72, "−0.3 to 0 eV": 0.49, "0 to 0.3 eV": 0.6, "0 to 1.5 eV": 0.8}, "shares_at_the_fermi_level_percent": {"Hf 5d": 84, "Rh 4d": 5, "Te 5p": 2, "Te 5s": 1, "the rest": 9}, "states_at_the_fermi_level_per_eV_per_atom_of_its_element": {"Hf 5d": 0.63, "Rh 4d": 0.23, "Te 5s": 0.012, "Te 5p": 0.039}}, "ground_state": {"method": "r²SCAN", "program": "our DFT code", "energy_above_hull_meV_per_atom": 24, "magnetic_order": "none"}, "notes_on_the_results": {"notes": ["Within 1.5 eV of the Fermi level the density of states, per eV and atom and averaged over about 0.1 eV, is highest (1.20) at +1.40 eV. Within 1.5 eV of the Fermi level it is lowest (0.48) at −0.15 eV."]}, "run_times": {"this_property": ["Our DFT code, r²SCAN single point with density of states (9 atoms, 360 k-points, 1,800-point k-mesh for the density of states): 41 s on 16 vCPUs (AMD EPYC)."]}}